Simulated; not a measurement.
{"formula": "CaRhN", "space_group": "P4/mmm", "property": "band gap", "method": {"name": "HSE06, without phonons or spin–orbit coupling", "program": "dft", "known_error": "In our tests HSE06 closed several narrow gaps, of up to 0.3 eV, and an optical one of 0.75 eV. A zero can also be false where the real crystal has a lower symmetry."}, "notes": ["The calculation keeps the crystal's symmetry, so it could miss a gap that needs orbitals or charges to order, or atoms to pair."], "structure": {"cell": {"a": 3.59, "c": 3.746}, "sites": [["Ca", "1a", 0, 0, 0], ["Rh", "1d", 0.5, 0.5, 0.5], ["N", "1c", 0.5, 0.5, 0]], "relaxed_in": "r²SCAN", "starting_structure": "a calculated one from the Alexandria database"}, "values": {"band_gap_eV": 0.0}, "ground_state": {"method": "r²SCAN", "program": "dft", "energy_above_hull_meV_per_atom": 0, "band_gap_eV": 0.0, "magnetic_order": "none"}, "run_times": {"this_property": ["HSE06 single point with band energies (3 atoms, 384 k-points, bands at 5 k-points): 11 s on 16 vCPUs (AMD EPYC).", "HSE06 single point (3 atoms, 384 k-points): 10 s on 16 vCPUs (AMD EPYC).", "Together these used 5.6 vCPU-minutes."]}}